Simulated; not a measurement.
{"formula": "Y2Ru", "space_group": "I4/mcm", "property": "plasma frequency and Fermi velocity", "method": {"name": "r²SCAN", "program": "The DFT code and BoltzTraP2 26.3.1", "known_error": "In our tests on 28 metals, its plasma frequencies missed the measured ones by 13% in the median and were mostly too high, most of all in the magnets Fe and FeSn, at 1.7 and 2.6 times the measured."}, "notes": ["BoltzTraP2 interpolated the bands from 349 irreducible k-points. The sums over the Fermi surface are at 300 K, without spin–orbit coupling. The plasma frequency is Drude's, unscreened. All electrons are taken to have one mean free path λ, which isn't calculated. Correlations that make electrons heavier are left out."], "values": {"plasma_frequency_eV": 3.28, "rms_fermi_velocity_1e5_m_per_s": 4.06, "resistivity_times_mean_free_path_1e-16_ohm_m2": 20.3, "lowest_plasma_frequency_eV": 3.1, "highest_plasma_frequency_eV": 3.62, "resistivity_times_mean_free_path_along_best_axis_1e-16_ohm_m2": 18.8, "resistivity_times_mean_free_path_along_worst_axis_1e-16_ohm_m2": 21.1}, "structure": {"cell": {"a": 6.782, "c": 6.372}, "sites": [["Y", "8h", 0.1837, 0.6837, 0], ["Ru", "4a", 0, 0, 0.25]], "relaxed_in": "r²SCAN", "starting_structure": "a calculated one from the Alexandria database"}, "ground_state": {"method": "r²SCAN", "program": "dft", "energy_above_hull_meV_per_atom": 30, "magnetic_order": "none"}, "notes_on_the_results": {"notes": ["The plasma frequency is 3.10 eV in the ab plane and 3.62 along c, with a root mean square of 3.28. On their own k-mesh, these sums have 0.61 states per eV and atom at the Fermi level.", "The resistivity times λ is 21.1 × 10⁻¹⁶ Ω m² in the ab plane and 18.8 along c, with a harmonic mean of 20.3."]}, "run_times": {"this_property": ["r²SCAN single point with band energies, 2 runs (6 atoms, 7×7×7 k-mesh): 10 s (bands at 59 k-points) and 13 s (bands at 138 k-points) on 4 vCPUs (AMD EPYC).", "r²SCAN single point with band energies, 3 runs (6 atoms, 7×7×7 k-mesh): from 10 s (bands at 349 k-points) to 13 s (bands at 320 k-points) on 16 vCPUs (AMD EPYC), summing to 34 s.", "BoltzTraP2, band interpolation and Boltzmann transport, 3 runs (6 atoms, 6 bands): from 4 s (59 irreducible k-points) to 4 s (349 irreducible k-points) on 4 vCPUs (Intel Xeon), summing to 12 s.", "Together these used 11 vCPU-minutes."]}}